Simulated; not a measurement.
{"formula": "Rb2FeIF6", "space_group": "I4/mmm", "property": "band gap", "method": {"name": "HSE06, without phonons or spin–orbit coupling, but for the values that name the coupling", "program": "dft", "known_error": "In our tests on 44 magnetic insulators of 3d metals, HSE06 missed the measured gap, mostly an edge of absorption, by 0.7 eV on average, and was usually too wide."}, "notes": ["Whether the gap is direct is judged in the zone of the magnetic cell, which is twice as large as the crystal's primitive cell and folds its bands.", "Excitations within a partly filled d shell can absorb light far below this gap.", "That is with the moments along c, and is only an estimate, since a magnet's band edges may be other states in the two methods.", "The remaining notes are on the crystal's structure and ground state.", "r²SCAN+U can choose the wrong magnetic order, or give one to a crystal that really has none."], "structure": {"cell": {"a": 7.097, "c": 8.258}, "sites": [["Rb", "4d", 0, 0.5, 0.25], ["Fe", "2a", 0, 0, 0], ["I", "2b", 0, 0, 0.5], ["F", "4e", 0, 0, 0.2445], ["F", "8h", 0.1887, 0.1887, 0]], "relaxed_in": "r²SCAN+U (U = 2.5 eV on Fe)", "starting_structure": "a calculated one from the Alexandria database"}, "values": {"band_gap_eV": 3.23, "gap_type": "indirect", "least_direct_gap_eV": 3.27, "band_gap_with_spin_orbit_eV": 3.14, "sizes_of_the_largest_moments_within_atomic_spheres_μB": {"Fe": 4.05, "F": 0.11}}, "ground_state": {"method": "r²SCAN+U", "program": "dft", "energy_above_hull_meV_per_atom": 173, "band_gap_eV": 2.15, "band_gap_with_spin_orbit_eV": 2.05, "magnetic_order": "antiferromagnetic"}, "notes_on_the_results": {"notes": ["The gap with spin–orbit coupling is HSE06's, less the 0.09 eV that the coupling takes from the gap in r²SCAN+U on this structure."]}, "run_times": {"this_property": ["HSE06 single point with band energies (20 atoms, 18 k-points, bands at 6 k-points, spin-polarised): 44 s on 16 vCPUs (Intel Xeon)."]}}